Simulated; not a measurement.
{"material": "amorphous SiO₂/largely crystalline HfO₂ with an oxide layer of 75% Ga and 25% Sn", "family": "dipole layers between amorphous silica and largely crystalline hafnia", "design": {"dopant": "Ga", "codopant": "Sn", "share": 25}, "added_cations_1e14_per_cm2": {"Ga": 5.44, "Sn": 1.81}, "method": "Learned potentials made this structure. NEP89 quenched the two films, and PET-MAD relaxed them, and then, with every mass set to 25 u, melted the middle of the stack at 5000 K, held it at 3200 K for 4.5 ps, cooled it to 1400 K in 9 ps and then to 100 K, and relaxed it. r²SCAN at 500 eV (PAW, Γ point, dipole correction) then relaxed it for up to 12 steps, towards 0.12 eV/Å. Atoms tagged 0 stayed where the potentials put them, and those tagged 2 moved as one body. The undoped stacks' and crystalline oxides' values were calculated beforehand in the DFT code, with the same PAW files. A threshold shift is the vacuum step of a blank, which is the same stack with a layer of HfO₂, less this stack's.", "check_against_measurements": "This method missed its check: for six elements, differences between mean shifts were 0.32 V off, where 0.25 was allowed and predicting no change gives 0.44. That supports a large change's direction, and not its size. The other quantities are unchecked. No measured shift was compared for Ga. No measured shift was compared for Sn.", "limits": "There is no silicon channel, gate metal or fixed charge, and the layer was put at the interface by hand. The potentials have no explicit long-range electrostatics. PET-MAD's energies favour large dipoles more than r²SCAN's do, so it probably exaggerates differences between layers. The slab's free faces can set its gap. The melt's height is fixed by an assumed volume for each oxide, which the added thickness mostly repeats.", "note": "This is one small glass. Its step scatters from glass to glass by 0.6 to 1.2 V, depending on the layer, so only the mean of many is a prediction. A state's shares are as the DFT code divides it among the atoms, and another division would give other shares.", "zero_of_the_shifts": "The blank only adds HfO₂ to HfO₂, which should shift nothing, yet its vacuum step lies 0.26 ± 0.05 V from that of the stack with no layer, for an unknown cause. So the zero of these shifts is unsure by about that much, and those from the blank were mostly more negative than the measured ones.", "threshold_shift_of_all_cells_V": {"mean": 0.078, "standard_error": 0.067, "cells": 119, "mean_from_the_stack_with_no_layer": 0.344}, "r2SCAN": {"vacuum_step_hafnia_less_silica_eV": -1.646, "slab_gap_eV": 3.19, "highest_filled_state_shares": {"O": 0.95, "Si": 0.0, "Hf": 0.03, "Ga": 0.01, "Sn": 0.0}, "lowest_empty_state_shares": {"O": 0.55, "Si": 0.01, "Hf": 0.07, "Ga": 0.15, "Sn": 0.23}, "threshold_shift_V": 0.126, "largest_force_left_eV_per_angstrom": 0.09, "dopants": {"Ga": {"effective_coordination_number": 3.88, "oxygen_bond_angstrom": 1.862, "share_of_its_oxygens_on_Si": 0.22, "share_of_its_oxygens_on_Hf": 0.67}, "Sn": {"effective_coordination_number": 5.38, "oxygen_bond_angstrom": 2.037, "share_of_its_oxygens_on_Si": 0.0, "share_of_its_oxygens_on_Hf": 0.91}}, "Si_O_Si_bridges": 46, "oxygens_on_one_Si": 4, "O_O_bonds": 0}, "structure_from_the_learned_potentials": {"cell_angstrom": [10.5, 10.5, 29.0], "elements": "O Si O Si O O O Si O O Si Si O O Si Si O Si O Si O O O O O O Si O O Si Si O Si O O O O O O O O O Si O Si Si Si Si O O O O O O O O Si Si O O O O Si Si O O Si O O O O Si O O Hf O Hf O O O O O O O Hf Hf O Hf O O O O O O O O O O O Hf O Hf O O O Hf Hf O Hf O Hf O O O O Hf O O O O O Hf Hf Hf O Hf O Hf O O O O O Hf Hf O Hf Hf Hf O Hf O Hf O O O O O O O O O Ga O Ga O O Sn Ga Ga Ga O Ga Sn O", "tags": "100110101110011100010110001110011100100000011001011110001000101100111110121121111111111222122111222222212111222122212121222111112221211222211122111111111111111111111", "positions_angstrom": [[6.222, 10.48, 13.191], [8.084, 5.656, 6.666], [2.458, 1.23, 7.862], [0.916, 1.58, 11.935], [4.27, 6.144, 9.969], [4.621, 7.228, 5.571], [2.604, 3.062, 9.913], [8.967, 0.831, 7.25], [2.523, 6.992, 13.325], [6.074, 8.223, 10.635], [3.283, 3.008, 11.398], [7.81, 8.662, 6.867], [7.625, 8.585, 8.5], [8.12, 6.698, 10.733], [1.208, 6.96, 12.428], [6.696, 9.304, 9.641], [8.011, 5.58, 8.294], [2.859, 3.557, 5.833], [8.404, 7.239, 6.339], [4.856, 5.383, 11.256], [5.014, 1.647, 7.308], [2.252, 8.141, 15.941], [7.301, 2.03, 11.955], [6.356, 9.006, 6.235], [0.539, 3.223, 8.03], [4.599, 8.04, 8.034], [6.111, 2.719, 11.096], [9.413, 4.552, 10.441], [5.64, 6.384, 12.244], [5.016, 5.669, 5.985], [3.93, 6.607, 8.46], [7.416, 10.354, 10.664], [1.23, 7.391, 9.321], [0.491, 5.48, 12.402], [9.648, 1.973, 6.301], [4.716, 5.544, 7.563], [1.017, 0.968, 10.417], [10.43, 6.488, 9.018], [6.643, 5.344, 5.901], [5.637, 10.237, 8.824], [2.336, 6.854, 8.218], [2.965, 3.714, 7.444], [6.07, 1.26, 8.455], [6.079, 4.322, 11.042], [6.911, 7.282, 11.686], [10.417, 3.417, 6.512], [4.815, 8.59, 6.505], [10.094, 9.607, 12.485], [9.85, 0.458, 8.544], [9.867, 9.552, 10.887], [0.677, 0.283, 12.882], [10.354, 2.788, 12.077], [1.649, 7.239, 10.876], [3.967, 4.629, 5.238], [7.546, 1.38, 7.808], [0.984, 8.976, 9.11], [7.411, 0.404, 12.202], [3.644, 0.997, 6.72], [3.87, 9.921, 6.29], [9.304, 4.615, 6.281], [4.656, 2.176, 11.563], [1.226, 3.705, 5.529], [8.979, 5.876, 9.595], [9.87, 4.356, 11.995], [8.76, 9.914, 6.462], [3.258, 1.998, 5.473], [0.198, 10.246, 9.69], [7.504, 7.939, 13.009], [6.15, 2.37, 9.554], [6.321, 2.924, 14.49], [0.139, 8.149, 12.928], [2.073, 2.758, 8.396], [6.364, 1.918, 17.854], [3.169, 9.07, 21.94], [3.163, 1.451, 16.364], [8.356, 7.844, 20.041], [1.416, 7.955, 22.226], [6.857, 4.459, 18.294], [1.387, 7.033, 20.182], [1.372, 2.519, 20.058], [9.855, 10.315, 17.17], [4.986, 5.207, 19.86], [10.309, 4.89, 18.493], [1.423, 2.902, 16.386], [3.045, 0.955, 19.679], [3.298, 6.495, 19.652], [5.006, 2.426, 20.084], [10.167, 0.042, 23.329], [8.416, 4.14, 23.755], [4.914, 4.139, 23.762], [3.342, 10.4, 17.706], [8.418, 1.334, 23.704], [1.419, 9.394, 23.753], [2.889, 4.903, 18.458], [8.342, 2.422, 20.065], [10.365, 8.023, 18.104], [10.166, 9.07, 21.939], [8.415, 9.392, 23.755], [4.916, 6.583, 23.705], [3.168, 5.29, 23.331], [10.164, 1.293, 21.744], [3.169, 0.039, 23.331], [1.414, 6.584, 23.698], [5.009, 7.739, 20.135], [1.412, 1.335, 23.701], [10.085, 1.043, 19.646], [9.999, 6.629, 19.594], [8.487, 10.41, 19.49], [6.667, 0.04, 23.331], [3.169, 3.82, 21.94], [8.415, 2.704, 22.229], [9.984, 2.386, 18.111], [6.663, 3.821, 21.941], [3.168, 1.293, 21.749], [4.917, 9.391, 23.758], [1.369, 3.629, 18.281], [6.661, 6.544, 21.749], [5.278, 7.047, 17.787], [6.664, 9.072, 21.939], [1.287, 10.468, 19.335], [10.166, 6.542, 21.745], [8.415, 7.955, 22.228], [6.665, 5.289, 23.333], [1.466, 9.16, 17.345], [4.484, 5.908, 15.369], [8.442, 8.918, 17.862], [7.078, 5.179, 15.394], [6.43, 6.939, 16.152], [1.419, 4.142, 23.754], [3.168, 6.543, 21.747], [4.92, 1.334, 23.707], [4.759, 0.722, 15.542], [8.418, 6.581, 23.699], [4.964, 3.696, 18.531], [6.73, 6.326, 19.526], [10.168, 3.818, 21.94], [4.916, 7.953, 22.23], [1.418, 2.704, 22.227], [10.168, 5.29, 23.328], [7.591, 8.656, 15.848], [6.624, 0.887, 19.576], [5.182, 8.231, 15.015], [4.916, 2.703, 22.231], [6.665, 1.295, 21.747], [6.536, 9.709, 18.205], [8.421, 5.305, 20.098], [8.737, 10.359, 13.017], [3.182, 2.335, 18.241], [8.673, 4.526, 13.048], [2.896, 8.132, 18.541], [7.803, 6.962, 17.774], [4.592, 3.276, 16.43], [6.039, 1.88, 16.024], [1.491, 0.375, 15.939], [8.019, 3.778, 14.499], [8.779, 2.378, 15.426], [3.62, 4.528, 11.892], [10.334, 1.54, 16.23], [3.469, 7.389, 14.807], [6.641, 9.06, 14.212], [5.311, 4.382, 15.094], [2.3, 2.254, 12.42], [8.579, 3.894, 18.905], [4.723, 8.942, 18.431], [4.774, 10.422, 19.883]]}, "structure_after_r2SCAN": {"cell_angstrom": [10.5, 10.5, 29.0], "elements": "O Si O Si O O O Si O O Si Si O O Si Si O Si O Si O O O O O O Si O O Si Si O Si O O O O O O O O O Si O Si Si Si Si O O O O O O O O Si Si O O O O Si Si O O Si O O O O Si O O Hf O Hf O O O O O O O Hf Hf O Hf O O O O O O O O O O O Hf O Hf O O O Hf Hf O Hf O Hf O O O O Hf O O O O O Hf Hf Hf O Hf O Hf O O O O O Hf Hf O Hf Hf Hf O Hf O Hf O O O O O O O O O Ga O Ga O O Sn Ga Ga Ga O Ga Sn O", "tags": "100110101110011100010110001110011100100000011001011110001000101100111110121121111111111222122111222222212111222122212121222111112221211222211122111111111111111111111", "positions_angstrom": [[6.15, 10.53, 13.308], [8.084, 5.656, 6.666], [2.458, 1.23, 7.862], [0.854, 1.57, 11.91], [4.209, 6.077, 9.964], [4.621, 7.228, 5.571], [2.552, 3.091, 9.919], [8.967, 0.831, 7.25], [2.351, 6.832, 13.22], [6.008, 8.137, 10.527], [3.22, 2.983, 11.399], [7.81, 8.662, 6.867], [7.625, 8.585, 8.5], [8.123, 6.692, 10.73], [1.025, 6.893, 12.361], [6.669, 9.282, 9.635], [8.011, 5.58, 8.294], [2.859, 3.557, 5.833], [8.404, 7.239, 6.339], [4.803, 5.342, 11.26], [5.014, 1.647, 7.308], [1.708, 8.054, 15.746], [7.209, 1.995, 12.013], [6.356, 9.006, 6.235], [0.539, 3.223, 8.03], [4.599, 8.04, 8.034], [6.032, 2.659, 11.107], [9.321, 4.49, 10.385], [5.601, 6.36, 12.212], [5.016, 5.669, 5.985], [3.93, 6.607, 8.46], [7.314, 10.286, 10.757], [1.221, 7.389, 9.302], [0.26, 5.45, 12.359], [9.648, 1.973, 6.301], [4.716, 5.544, 7.563], [1.027, 0.958, 10.401], [10.43, 6.488, 9.018], [6.643, 5.344, 5.901], [5.637, 10.237, 8.824], [2.336, 6.854, 8.218], [2.965, 3.714, 7.444], [6.07, 1.26, 8.455], [6.01, 4.261, 11.085], [6.854, 7.254, 11.613], [10.417, 3.417, 6.512], [4.815, 8.59, 6.505], [10.037, 9.603, 12.461], [9.85, 0.458, 8.544], [9.812, 9.587, 10.863], [0.644, 0.258, 12.841], [10.24, 2.73, 12.042], [1.571, 7.201, 10.858], [3.967, 4.629, 5.238], [7.546, 1.38, 7.808], [0.984, 8.976, 9.11], [7.341, 0.366, 12.28], [3.644, 0.997, 6.72], [3.87, 9.921, 6.29], [9.304, 4.615, 6.281], [4.559, 2.089, 11.474], [1.226, 3.705, 5.529], [8.977, 5.865, 9.583], [9.691, 4.28, 11.961], [8.76, 9.914, 6.462], [3.258, 1.998, 5.473], [0.193, 10.245, 9.681], [7.36, 8.023, 12.908], [6.182, 2.35, 9.568], [5.651, 2.846, 14.131], [0.016, 8.12, 12.879], [2.073, 2.758, 8.396], [5.559, 1.78, 17.488], [2.369, 8.924, 21.615], [2.435, 1.297, 16.002], [7.585, 7.719, 19.754], [0.616, 7.81, 21.9], [6.05, 4.358, 17.921], [0.588, 6.807, 19.839], [0.596, 2.399, 19.713], [9.141, 10.214, 17.021], [4.185, 5.052, 19.511], [9.496, 4.719, 18.176], [0.648, 2.743, 16.003], [2.337, 0.859, 19.344], [2.496, 6.336, 19.334], [4.182, 2.299, 19.727], [9.367, -0.104, 23.003], [7.616, 3.994, 23.429], [4.115, 3.994, 23.436], [2.665, 10.286, 17.4], [7.618, 1.188, 23.378], [0.619, 9.248, 23.427], [2.093, 4.783, 18.09], [7.551, 2.3, 19.709], [9.67, 7.88, 17.842], [9.366, 8.924, 21.614], [7.615, 9.246, 23.429], [4.116, 6.437, 23.379], [2.368, 5.144, 23.005], [9.364, 1.147, 21.418], [2.369, -0.107, 23.006], [0.614, 6.438, 23.372], [4.226, 7.581, 19.841], [0.613, 1.19, 23.375], [9.353, 0.912, 19.292], [9.19, 6.444, 19.262], [7.734, 10.297, 19.264], [5.867, -0.106, 23.005], [2.369, 3.674, 21.614], [7.615, 2.558, 21.903], [9.256, 2.24, 17.762], [5.863, 3.675, 21.616], [2.368, 1.147, 21.423], [4.117, 9.245, 23.432], [0.593, 3.485, 17.9], [5.861, 6.398, 21.423], [4.685, 6.992, 17.533], [5.864, 8.926, 21.613], [0.577, 10.348, 19.019], [9.366, 6.396, 21.419], [7.615, 7.809, 21.903], [5.865, 5.143, 23.007], [0.757, 9.033, 17.107], [3.981, 5.805, 15.354], [7.768, 8.786, 17.689], [6.518, 5.028, 15.055], [5.937, 6.727, 15.967], [0.619, 3.996, 23.429], [2.368, 6.397, 21.421], [4.12, 1.188, 23.381], [4.012, 0.587, 15.148], [7.618, 6.435, 23.373], [4.16, 3.564, 18.148], [5.927, 6.184, 19.253], [9.368, 3.672, 21.614], [4.117, 7.807, 21.904], [0.618, 2.558, 21.902], [9.368, 5.144, 23.002], [7.125, 8.453, 15.725], [5.88, 0.777, 19.241], [4.789, 8.098, 14.801], [4.116, 2.557, 21.906], [5.865, 1.149, 21.421], [5.824, 9.594, 17.92], [7.602, 5.135, 19.833], [8.708, 10.367, 13.047], [2.392, 2.221, 17.862], [8.462, 4.401, 12.982], [2.174, 8.037, 18.318], [7.23, 6.734, 17.588], [3.847, 3.128, 16.03], [5.333, 1.716, 15.61], [0.739, 0.189, 15.702], [7.414, 3.605, 14.166], [7.979, 2.138, 15.144], [3.602, 4.476, 11.958], [9.582, 1.358, 15.912], [3.052, 7.332, 14.768], [6.285, 8.932, 14.107], [4.693, 4.285, 14.806], [2.21, 2.28, 12.431], [7.757, 3.786, 18.577], [4.013, 8.821, 18.159], [4.04, 10.292, 19.601]]}, "run_times": ["melt and quench of 2 cells with the learned potential PET-MAD, 64 runs (165 atoms): 4,170 to 7,216 s each on 4 vCPUs (AMD EPYC).", "r²SCAN relaxation, 128 runs (165 atoms): 129 to 1,462 s each on 16 vCPUs (AMD EPYC, Intel Xeon).", "HSE06 single point, 4 runs (165 atoms): 573 to 1,313 s each on 16 vCPUs (AMD EPYC, Intel Xeon)."]}